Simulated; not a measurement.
{"formula": "ThOBr", "space_group": "R-3m", "property": "effective masses", "method": {"name": "r²SCAN+rVV10 without spin–orbit coupling or phonons, as the bare bands' conductivity masses, averaged over each edge's carriers at 300 K", "program": "The DFT code and BoltzTraP2 26.3.1", "known_error": "We have no test on the bands of thorium, whose masses depend strongly on the functional."}, "notes": ["A carrier's mass is the harmonic mean over directions.", "The distance to the next band is the least at one k-point, among the states within 0.1 eV of the edge.", "In reality an actinide's 5f bands are much changed by spin–orbit coupling and by correlation, which are left out, so the figures for any edge that is made of them are only a rough guide.", "Coordinates of k are in the reciprocal axes of the conventional cell."], "caution": "Some of these results are doubtful; see the notes after them.", "structure": {"cell": {"a": 4.048, "c": 29.998}, "sites": [["Th", "6c", 0, 0, 0.213], ["O", "6c", 0, 0, 0.1346], ["Br", "6c", 0, 0, 0.3852]], "relaxed_in": "r²SCAN+rVV10", "starting_structure": "a calculated one from the Alexandria database"}, "values": {"electron_mass_mₑ": 2.6, "electron_masses_by_direction_mₑ": {"in the ab plane": 3.4, "along c": 1.8}, "electron_density_of_states_mass_mₑ": 7.6, "effective_density_of_conduction_states_at_300_K_per_cm3": 5.3e+20, "conduction_bottom_at": "zone-boundary point k = (0.5, 0, 0.5)", "distance_to_the_next_conduction_band_eV": 0.11, "hole_mass_mₑ": 2.6, "hole_masses_by_direction_mₑ": {"in the ab plane": 1.9, "along c": 11}, "hole_density_of_states_mass_mₑ": 11, "effective_density_of_valence_states_at_300_K_per_cm3": 8.7e+20, "valence_top_at": "near k = (0.28, 0, 0.54)", "distance_to_the_next_valence_band_eV": "over 3"}, "ground_state": {"method": "r²SCAN+rVV10", "program": "dft", "energy_above_hull_meV_per_atom": 6, "magnetic_order": "none"}, "notes_on_the_results": {"notes": ["Holes, whose edge lies at a point near k = (0.28, 0, 0.54): 1.87 mₑ in the ab plane and 11.2 along c, with a harmonic mean of 2.58. Their density-of-states mass, with all bands and valleys, is 10.6 mₑ. At the edge's own wavevector, the next band lies 4.35 eV lower. Among the states within 0.1 eV of the edge, that vertical distance falls to about 4.16 eV.", "HSE06 puts the conduction bottom at zone-boundary point k = (0, 0, 1.5), so the electrons' masses may differ from these.", "The remaining notes are on the crystal's structure and ground state.", "Learned potentials relaxed some other structures of this formula and put them higher, and DFT didn't calculate them, so one may still be lower.", "At its size, the gap in r²SCAN+rVV10 is typically 20 to 40% too narrow, by our tests, and can be under half the real one."]}, "run_times": {"this_property": ["r²SCAN+rVV10 single point with band energies, 2 runs (6 atoms, 100 k-points): 5 s (bands at 1 k-point) and 9 s (bands at 49 k-points) on 4 vCPUs (AMD EPYC).", "r²SCAN+rVV10 single point with band energies, 4 runs (6 atoms, 100 k-points): from 6 s (bands at 272 k-points) to 7 s (bands at 320 k-points) on 16 vCPUs (AMD EPYC), summing to 26 s.", "BoltzTraP2, band interpolation and Boltzmann transport (6 atoms, 4 bands, 549 irreducible k-points): 7 s on 4 vCPUs (Intel Xeon).", "Together these used 8.3 vCPU-minutes."]}}